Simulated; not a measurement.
{"formula": "La2ZrCo9", "space_group": "R-3m", "property": "magnetic moments under pressure", "method": {"name": "r²SCAN, from cells of slightly less and more volume with the shape and atoms relaxed, at 0 K", "program": "dft", "known_error": "In our tests of r²SCAN on three strongly magnetic metals, the net moment's fall with pressure was within 12% of the measured one in two of them, but three times too small in YFe₂, and in 29 crystals whose d ln m/d ln V was 1 or more, another meta-GGA found no magnetic order in half, and typically differed by a factor of two in the rest."}, "notes": ["The remaining notes are on the crystal's structure and ground state.", "r²SCAN puts the magnetic metals Cr, Fe and Co too low in energy beside many of their compounds, so one that has been made can seem unstable, most of all where that element is among its competing phases.", "r²SCAN can give a metal moments that are too large, or that the real one lacks, and can choose the wrong order."], "caution": "Some of these results are doubtful; see the notes after them.", "values": {"log_moment_slope_with_log_volume": 0.93, "hydrostatic_bulk_modulus_GPa": 119}, "structure": {"cell": {"a": 4.854, "c": 26.21}, "sites": [["La", "6c", 0, 0, 0.1393], ["Zr", "3a", 0, 0, 0], ["Co", "3b", 0, 0, 0.5], ["Co", "6c", 0, 0, 0.3289], ["Co", "18h", 0.1624, 0.8376, 0.4088]], "relaxed_in": "r²SCAN", "starting_structure": "a calculated one from the Alexandria database"}, "ground_state": {"method": "r²SCAN", "program": "dft", "energy_above_hull_meV_per_atom": 139, "magnetic_order": "ferrimagnetic"}, "notes_on_the_results": {"notes": ["With 2% less and more volume (steps of 0.02 in ln V), and the shape and atoms relaxed, in the same magnetic order, the pressure changes by +2.50 and −2.25 GPa, which is a bulk modulus of 119 GPa. Each 1% of volume changes a by 0.28% and c by 0.44%.", "The integral of the spin density's size, which is 1.52 μB per atom, changes by −1.89% when squeezed and by +1.83% when stretched, so d ln m/d ln V is 0.93. The net moment changes by −0.162 and +0.157 μB per formula unit.", "Its elastic constants didn't settle whether the structure is mechanically stable, and these results are for it with its symmetry kept."]}, "run_times": {"this_property": ["r²SCAN relaxation in a fixed cell, 7 runs (12 atoms, 500 k-points, spin-polarised): from 50 s (3 steps) to 89 s (4 steps) on 16 vCPUs (Intel Xeon), summing to 7.7 min."]}}